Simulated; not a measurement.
{"formula": "BaTiO3", "space_group": "P4mm", "property": "a dopant's or impurity's charge states, levels and formation energy", "of": {"defect": "Sr on Ti's site"}, "series": ["Guests on Ti's site in BaTiO3 (P4mm)", "Sr on Ti's site in different crystals"], "results": {"r²SCAN": {"method": {"name": "r²SCAN supercell at one k-point, searched from several starting structures in PBEsol, corrected for its size, and set against HSE06's band edges, with the energies of the states that are stable or nearly so from a larger supercell of 130 atoms", "program": "VASP 6.6.1 for the supercells and the alignment of the band edges, and our DFT code for the host's permittivities, gap in HSE06 and competing phases, with our own scripts for the search, the relaxations and the size correction", "known_error": "As it's run here, against 16 measured levels of s and p elements on a site (12 in Si or Ge), this method was 0.09 eV off on average, or 7% of the gap (34% at worst), where guessing mid-gap is 31% off. That passed our mark. It gave no value for 2 more. The tests of the method as it's run here weren't blind: the calculation, and our rules for which values count, were refined after results on those cases had been seen, though nothing was fitted to them. Formation energies were checked only for 8 interstitial 3d metals in Si, and were 0.43 eV (16%) from measured ones on average, and mostly too low.", "formation_energies": "They are VASP's, all raised by 0.01 eV, which is our DFT code's difference from it on single points at a charge of −2, each with its own elements. That is because VASP's PAW files here are lighter. At a charge of 0 the shifted energy still lies about 0.12 eV above our DFT code's."}, "values": {"host_band_gap_in_HSE06_eV": 3.31, "stable_charges": [0, -2], "further_charges_may_be_stable": true, "transition_levels": [{"charges": "0/-2", "above_valence_band_eV": 0.65, "below_conduction_band_eV": 2.66}], "formation_energy_with_fermi_level_at_valence_band_top_eV": {"0": 3.43, "-2": 4.73}, "formation_energy_with_fermi_level_in_mid_gap_eV": 1.42, "growth_for_these_energies": {"favours_the_defect": "most", "chemical_potentials_from_elements_at_0_K_eV": {"Sr": -5.08, "Ti": -8.88}, "in_equilibrium_with": ["O₂ gas at 1000 K and 1 bar", "solid Ba₂TiO₄ from the Materials Project", "solid SrTiO₃ from the Materials Project"]}}, "bader_charges": {"method": "Bader's partition of r²SCAN's density in our DFT code, on VASP's structures and spins, in units of e. They are usually much smaller than formal charges.", "by_the_cell's_charge": {"0": {"guest": 1.55, "atom_that_it_replaces": 2.3, "nearest_neighbours": [{"element": "O", "count": 6, "mean_charge": -1.19, "in_the_perfect_crystal": -1.29}]}, "−2": {"guest": 1.52, "atom_that_it_replaces": 2.3, "nearest_neighbours": [{"element": "O", "count": 6, "mean_charge": -1.29, "in_the_perfect_crystal": -1.29}]}}}, "second_code": {"method": "Our DFT code repeated the stable states in r²SCAN as single points on VASP's structures and spins, with its own PAW files and its own energies of the elements. It then searched each for a lower electronic state, with the spin free and the atoms held. The structures, the band edges, any change in a larger supercell and any hydrogen-like estimate are taken from the first calculation, so those aren't checked.", "levels_above_valence_band": {"(0/−2)": {"VASP_eV": 0.65, "dft_eV": 0.71, "difference_as_percent_of_the_gap": 1.8}}, "formation_energy_from_the_elements_in_mid_gap": {"VASP_eV": 5.21, "dft_eV": 5.22, "difference_as_percent": 0.2}, "search_by_charge": {"0": "It found no state more than 0.05 eV lower.", "−2": "It found no state more than 0.05 eV lower."}}}, "HSE06": {"method": {"name": "HSE06 supercell at one k-point, with the atoms relaxed from where r²SCAN left them after a search in PBEsol, and corrected for its size, with r²SCAN's changes of energy in a larger supercell of 130 atoms", "program": "Our DFT code, after the semilocal runs in VASP 6.6.1, with our own scripts for the search, the relaxations and the size correction", "known_error": "As it's run here, against 18 measured levels of s and p elements on a site (13 in Si or Ge), this method was 0.08 eV off on average, or 9% of the gap (36% at worst), and mostly too high, where guessing mid-gap is 32% off. That passed our mark. The tests of the method as it's run here weren't blind: the calculation, and our rules for which values count, were refined after results on those cases had been seen, though nothing was fitted to them."}, "values": {"host_band_gap_eV": 3.35, "stable_charges": [0, -2], "further_charges_may_be_stable": true, "transition_levels": [{"charges": "0/-2", "above_valence_band_eV": 0.73, "below_conduction_band_eV": 2.61}]}}, "DD-RSH-CAM": {"method": {"name": "DD-RSH-CAM supercell at one k-point, with the atoms relaxed from where r²SCAN left them after a search in PBEsol, and corrected for its size, with r²SCAN's changes of energy in a larger supercell of 130 atoms", "program": "Our DFT code, after the semilocal runs in VASP 6.6.1, with our own scripts for the search, the relaxations and the size correction", "known_error": "As it's run here, against 16 measured levels of s and p elements on a site (13 in Si or Ge), this method was 0.10 eV off on average, or 10% of the gap (42% at worst), and mostly too high, where guessing mid-gap is 31% off. That passed our mark. It gave no value for 2 more. The tests of the method as it's run here weren't blind: the calculation, and our rules for which values count, were refined after results on those cases had been seen, though nothing was fitted to them."}, "values": {"host_band_gap_eV": 4.31, "stable_charges": [0, -2], "further_charges_may_be_stable": true, "transition_levels": [{"charges": "0/-2", "above_valence_band_eV": 1.28, "below_conduction_band_eV": 3.03}]}}}, "formation_energy_from_the_elements_in_mid_gap": {"about": "The guest comes from its element at 0 K, and any atom that it replaces returns to its own, so no compound limits their chemical potentials. The Fermi level is in the middle of HSE06's gap, and each method has its own lowest charge there. The elements have r²SCAN's structures and magnetic orders in each method, but for weak moments and moves worth under 0.05 eV, and any change that r²SCAN found in a larger supercell is added in each. Unless it's noted otherwise, the r²SCAN and rev-vdW-DF2 values are VASP's, shifted by our DFT code's difference from it on single points in r²SCAN. The HSE06 value comes from the same code and supercells as its levels, with no dispersion forces. The rev-vdW-DF2 value comes from single points in VASP on r²SCAN's structures and spins, at each charge within 0.5 eV of the lowest in r²SCAN. HSE06's and rev-vdW-DF2's formation energies haven't been checked against measurements. HSE06's value rests on elemental Ti, and a hybrid is poorly suited to a metal with partly filled d bands.", "r²SCAN": {"program": "VASP, shifted towards our DFT code", "charge": -2, "energy_eV": 5.22}, "HSE06": {"program": "our DFT code", "charge": -2, "energy_eV": 4.95, "by_charge_with_fermi_level_at_valence_band_top_eV": {"0": 6.83, "−2": 8.29}}, "rev-vdW-DF2": {"program": "VASP, shifted towards our DFT code", "charge": -2, "energy_eV": 4.96}, "agreement": {"on_the_sign": "they agree", "spread_eV": 0.27, "spread_as_percent_of_the_mean_size": 5}}, "explaining_quantities": {"about": "These are for the first supercell, and the charges that came out stable, except those whose energy is only an estimate. Each functional relaxes from the last one's structure, and stops once it's predicted to gain under 8 meV more (16 in r²SCAN, after its first step), so distances may be a few hundredths of an Å off its own minimum, or still the last one's. One k-point can split bonds that should be equal, by as much as 6% for a soft centre in a narrow gap, and so a splitting of that size doesn't show a real distortion. A guest's move off its site may be false too. Orbitals are Kohn–Sham ones at the supercell's one k-point, which misses the band edges, and count from that functional's own valence-band top with no correction for the cell's charge, so they aren't transition levels. The nearest atoms needn't all be bonded.", "host_band_edges_on_r²SCAN's_structure_with_the_mean_potentials_aligned": {"r²SCAN": {"valence_band_top_eV": 0.0, "conduction_band_bottom_eV": 2.18}, "HSE06": {"valence_band_top_eV": -0.72, "conduction_band_bottom_eV": 2.58}}, "r²SCAN": {"moments_and_shares": "within VASP's atomic spheres", "nearest_atoms_of_the_replaced_atom_Å": {"O": [1.85, 1.99, 1.99, 1.99, 2.0]}, "by_charge": {"0": {"nearest_atoms_Å": {"O": [2.31, 2.34, 2.38, 2.42]}, "guest_off_its_site_Å": 0.29, "largest_move_of_a_host_atom_Å": 1.1, "the_cell's_moment_μB": 0, "highest_filled_orbital": {"eV": -0.22, "percent_on_the_guest": 0}, "lowest_empty_orbital": {"eV": 2.66, "percent_on_the_guest": 0}}, "-2": {"nearest_atoms_Å": {"O": [2.25, 2.3, 2.35]}, "guest_off_its_site_Å": 0.07, "largest_move_of_a_host_atom_Å": 0.38, "the_cell's_moment_μB": 0, "highest_filled_orbital": {"eV": -0.28, "percent_on_the_guest": 0}, "lowest_empty_orbital": {"eV": 2.74, "percent_on_the_guest": 0}}}}, "HSE06": {"moments_and_shares": "Hirshfeld's and Voronoi's, in our DFT code", "nearest_atoms_of_the_replaced_atom_Å": {"O": [1.8, 1.98, 1.99, 2.0, 2.0]}, "by_charge": {"0": {"nearest_atoms_Å": {"O": [2.28, 2.33, 2.35, 2.38, 2.44]}, "guest_off_its_site_Å": 0.24, "largest_move_of_a_host_atom_Å": 1.06, "the_cell's_moment_μB": 0, "highest_filled_orbital": {"eV": -0.26, "percent_on_the_guest": 0}, "lowest_empty_orbital": {"eV": 3.96, "percent_on_the_guest": 0}}, "-2": {"nearest_atoms_Å": {"O": [2.29, 2.37]}, "guest_off_its_site_Å": 0.08, "largest_move_of_a_host_atom_Å": 0.42, "the_cell's_moment_μB": 0, "highest_filled_orbital": {"eV": -0.33, "percent_on_the_guest": 0}, "lowest_empty_orbital": {"eV": 3.94, "percent_on_the_guest": 0}}}}, "DD-RSH-CAM": {"moments_and_shares": "Hirshfeld's and Voronoi's, in our DFT code", "nearest_atoms_of_the_replaced_atom_Å": {"O": [1.78, 1.98, 1.99, 2.0, 2.01]}, "by_charge": {"0": {"nearest_atoms_Å": {"O": [2.28, 2.28, 2.32, 2.36, 2.36, 2.43]}, "guest_off_its_site_Å": 0.21, "largest_move_of_a_host_atom_Å": 0.99, "the_cell's_moment_μB": 0, "highest_filled_orbital": {"eV": -0.27, "percent_on_the_guest": 0}, "lowest_empty_orbital": {"eV": 4.95, "percent_on_the_guest": 0}}, "-2": {"nearest_atoms_Å": {"O": [2.28, 2.28, 2.28, 2.3, 2.38]}, "guest_off_its_site_Å": 0.08, "largest_move_of_a_host_atom_Å": 0.44, "the_cell's_moment_μB": 0, "highest_filled_orbital": {"eV": -0.33, "percent_on_the_guest": 0}, "lowest_empty_orbital": {"eV": 4.93, "percent_on_the_guest": 0}}}}}, "structure": {"host": {"relaxed_in": "r²SCAN", "relaxed_by": "our DFT code", "cell": {"a": 3.972, "c": 4.113}, "sites": [["Ba", "1a", 0, 0, 0], ["Ti", "1b", 0.5, 0.5, 0.4818], ["O", "1b", 0.5, 0.5, 0.0394], ["O", "2c", 0.5, 0, 0.5223]], "starting_structure": "a measured one from the Crystallography Open Database"}, "defect_in_r²SCAN": {"supercell_vectors_Å": [[-3.972, -7.944, -4.113], [3.972, -7.944, 4.113], [-7.944, 3.972, 4.113]], "the_16_nearest_atoms_from_the_guest_by_charge_Å": {"0": [["O", -2.24, 0.25, 0.14], ["O", 2.24, 0.26, 0.1], ["O", 0.03, 0.31, -2.29], ["O", 0.02, 0.2, 2.33], ["O", 0.02, 2.38, 0.09], ["O", 0.01, -2.27, -0.84], ["Ba", 2.08, -1.71, 2.15], ["Ba", 2.12, -1.66, -2.16], ["Ba", -2.11, -1.7, 2.17], ["Ba", -2.13, -1.7, -2.14], ["Ba", -1.93, 2.22, -1.97], ["Ba", 1.95, 2.25, -2.04], ["Ba", -1.96, 2.25, 2.07], ["Ba", 1.96, 2.27, 2.08], ["O", 0.03, -3.46, -1.75], ["Ti", -0.02, -3.9, 0.28]], "-2": [["O", -2.24, 0.02, 0.15], ["O", 0.02, -2.25, 0.13], ["O", 0.04, 2.26, 0.15], ["O", 2.26, 0.0, 0.12], ["O", 0.03, 0.0, -2.3], ["O", 0.01, -0.01, 2.35], ["Ba", -1.98, 1.98, -2.06], ["Ba", -1.99, -1.98, -2.06], ["Ba", 1.99, -1.98, 2.06], ["Ba", 1.98, 1.99, 2.06], ["Ba", -1.97, 2.0, 2.07], ["Ba", 1.99, -1.98, -2.07], ["Ba", 1.99, 1.98, -2.06], ["Ba", -1.99, -2.0, 2.07], ["Ti", -4.03, 0.0, -0.08], ["Ti", 0.0, -4.03, -0.08]]}}}, "notes": {"on all the methods": ["By its imaginary polar vibration the perfect crystal would distort at 0 K, and these numbers are for the undistorted form.", "Charges from 0 to −2 were calculated, in a supercell of 60 atoms whose images lie 9.8 Å apart. There, at one mean-value k-point, away from Γ, VASP relaxed 25 defect structures with PBEsol, and then, with r²SCAN, the best at each charge that the defect held. A relaxation stops, often at its first step in the second functional, once it is predicted to gain under 4 meV more in the first or 8 meV in the second (16 after its first step), and that gain is counted. One that runs out of steps may have up to 50 meV left. The size correction (after Kumagai and Oba) uses a static permittivity taken as 21 to over 200 by axis. In our DFT code's perturbation theory with r²SCAN a polar vibration is imaginary, at 130i cm⁻¹, so the crystal has no static permittivity of its own, and that vibration is taken as real and very soft. Of the structures in PBEsol, 4 began from random distortions, at a charge of −2. Where PBEsol left other forms near the best there, the lowest few were relaxed in r²SCAN too. Last, at 0, seven in PBEsol began with two of the host's O atoms joined, which led to a lower state at a charge of 0. That stage, with its finds carried to nearby charges, lowered the first supercell's own state by 1.56 eV at 0.", "No run was made at a positive charge, since the search stops where PBEsol shows no level of the defect's own for more holes, so such a state isn't ruled out.", "This Sr has no valence electron left to give once the defect's charge is −2, so at 0 the further holes are on the host's atoms.", "Only the nearest neighbours are listed, so longer bonds may be left out.", "Every value leaves out spin–orbit coupling, which in r²SCAN hardly changes the host's gap.", "The host was relaxed with its symmetry kept. On a coarser k-mesh that both codes took, VASP's gap with the supercell's PAW files differs from our DFT code's in HSE06 by −0.095 eV (−2.9%), and in DD-RSH-CAM by −0.104 eV (−2.4%). The conduction-band bottom is set by our DFT code's gap, so depths below it from VASP's cells would change by as much against VASP's own.", "DD-RSH-CAM's share of exact exchange comes from the electronic permittivity in r²SCAN, and wasn't made self-consistent. Fitted to the screening in the random-phase approximation on r²SCAN's bands, its inverse range is 1.45 Å⁻¹.", "The search can still miss a lower structure. In 91 settled defects of a random sample, twelve further random starting structures at each charge that they held lowered the least energy at some Fermi level by over 0.1 eV in 11, in r²SCAN's first supercell. The median of those falls was 0.4 eV (17% of the gap), and the largest 1.9 eV. Counting unstable charges too, 27 of 424 states fell by over 0.1 eV. This record's values include no such further random structures.", "To scale any error here, 0.1 eV is 3% of this crystal's gap in HSE06. The tests and other runs of ours that the methods' notes cite mostly used earlier builds of the programs."], "on r²SCAN": ["Aligned by the mean electrostatic potential, HSE06's valence-band top lies 0.73 eV below r²SCAN's, and its conduction-band bottom 0.40 eV above r²SCAN's, whose gap is 2.18 eV with the supercell's settings. Unless it is said below, a deep level stays put while those edges move, so its depth changes by that edge's shift.", "With r²SCAN, VASP also relaxed the states that are stable or nearly so in a larger supercell, of 130 atoms whose images lie 12.6 Å apart, and corrected them likewise. That changed their energies by −0.17 eV at 0, −0.02 eV at −1 with the hole trapped and 0.00 eV at −2. The results include those changes, while the structures and the relaxation that follows a capture are the first cell's. Any other charge takes the change of the nearest one that was repeated without a trapped carrier. Counting from the valence-band top, the first cell alone gave (0/−2) at 0.56 eV.", "The level (0/−2) takes more than one electron at once (negative U), and there the charge −1 lies 0.19 eV higher with its hole self-trapped (and its self-interaction taken out).", "At a charge of −2, it has 6 O at 2.25 to 2.35 Å, where Ti had 6 O at 1.82 to 2.29 Å.", "The following capture's numbers are only for information, and aren't settled, since one of its two states is never stable. At a charge of −1 the defect can capture an electron from the conduction-band bottom, which frees 2.85 eV. The atoms then move, by 2.4 amu^½ Å in mass-weighted distance, and give 1.13 eV to phonons, so the emission peaks at 1.72 eV. Of that relaxation, 0.33 eV is the correction for the cell's size, mostly for the ions' polarisation beyond it. The motion and its forces are only those within the cell. By the forces that set off that motion, the phonons' mean energy is 56 meV, and so the Huang–Rhys factor is 20. That makes the band 0.59 eV wide at half its height in the cold, and 0.66 eV at 300 K. The two states' parabolas cross 0.65 eV up, which is the classical barrier to capture without light. Any error in HSE06's gap passes into these energies. This capture is at the level (−1/−2), 0.46 eV above the valence-band top and 2.85 eV below the conduction-band bottom. That isn't among the levels above, since the state at a charge of −1 misses being stable by 0.19 eV where it comes nearest. In that state the hole traps itself. It is shared by two O, which close from 2.67 to 2.37 Å and hold 53% and 22% of its orbital.", "With the Fermi level at the valence-band top, the formation energy is 4.27 eV at a charge of −1. By these runs that charge is never stable.", "O₂ is taken as no richer than at 1000 K and 1 bar, and all else is at 0 K. With the Fermi level less than 0.94 eV below the conduction-band bottom its energy is below zero, so it would form until it had pushed the Fermi level back.", "In such a compound of Ti, HSE06's gap may be too wide as well as too narrow, and the levels' depths err with it. The edges' error also passes into the formation energies of charged states, and of those with a shallow or localised carrier.", "The chemical potentials rest on energies at 0 K in r²SCAN, by our DFT code, of the elements, the host and any competing phases, each relaxed within its symmetry and searched for lower magnetic states in small cells. Those phases were picked from lists of known and predicted crystals by earlier calculations and learned potentials' estimates, so one may have been missed. Unmeasured cells that seem to be only the host with a little of the guest weren't counted.", "Between the charges 0 and −2 this Sr's Bader charge changes by only 0.03 e, so the carriers that make that difference probably lie mostly on the host's atoms."], "on HSE06": ["Our DFT code then relaxed the perfect cell and three of the defect's structures in HSE06, on the same lattice. The perfect cell's atoms moved by up to 0.03 Å, which gained 0.16 eV, and the defect's structures were given the same moves beforehand. The valence-band top and the gap of 3.35 eV are HSE06's by our DFT code for the crystal's own cell, whose atoms were relaxed likewise, but on a k-mesh and with its symmetry kept. That widened the gap by 0.04 eV.", "At each structure's end our DFT code searched for a lower electronic state, with the net spin free. The atoms were held in that search, so it can miss a state that is lower only once they have moved. For the states that count it found none more than 0.03 eV lower.", "With r²SCAN, VASP also relaxed the states that are stable or nearly so in a larger supercell, of 130 atoms whose images lie 12.6 Å apart, and corrected them likewise. That changed their energies by −0.17 eV at 0, −0.02 eV at −1 and 0.00 eV at −2. HSE06 wasn't run in that cell, and its energies at those charges are given the same changes. Any other charge takes the change of the nearest one that was repeated without a trapped carrier. Where its own hole is spread and not trapped, that state takes the change of the one without it.", "As the Fermi level rises through the gap, the defect's charge goes from 0 to −2. (0/−2) lies 0.73 eV above the valence-band top and 2.61 eV below the conduction-band bottom. It takes more than one electron at once (negative U), and there the charge −1 lies 0.36 eV higher. No positive state was found to be stable in the gap.", "Counting from the valence-band top, the study from r²SCAN's energies, in HSE06's gap of 3.31 eV on r²SCAN's structure, has (0/−2) at 0.65 eV.", "The defect's own relaxation in HSE06 gained 0.16 eV at 0, 0.10 eV at −1 and 0.09 eV at −2.", "The following capture's numbers are only for information, and aren't settled, since one of its two states isn't counted as stable. Its luminescence isn't settled, since with the atoms held the charge of −1 didn't stay on the defect, so these numbers are only for information. Of that relaxation, 0.18 eV is the correction for the cell's size, mostly for the ions' polarisation beyond it. The motion and its forces are only those within the cell. By the forces that set off that motion, the phonons' mean energy is 21 meV, and so the Huang–Rhys factor is 139. The two states' parabolas cross 0.04 eV up, which is the classical barrier to capture without light. Any error in HSE06's gap passes into these energies. That isn't among the levels above, since the state at a charge of −1 misses being stable by 0.36 eV where it comes nearest.", "In such a compound of Ti, HSE06's gap may be too wide as well as too narrow, and the levels' depths err with it."], "on DD-RSH-CAM": ["Our DFT code then relaxed the perfect cell and three of the defect's structures in DD-RSH-CAM, on the same lattice. The perfect cell's atoms moved by up to 0.04 Å, which gained 0.24 eV, and the defect's structures were given the same moves beforehand. The valence-band top and the gap of 4.31 eV are DD-RSH-CAM's by our DFT code for the crystal's own cell, whose atoms were relaxed likewise, but on a k-mesh and with its symmetry kept. That widened the gap by 0.05 eV. DD-RSH-CAM's share of exact exchange falls from 100% at short range to 18% at long range, which is the inverse of the crystal's electronic permittivity, and is half way between at 0.3 Å. Where a band edge is made of d levels whose shell isn't full, DD-RSH-CAM's gap can be far too wide: by 1 to 3 eV in the monoxides from MnO to NiO (Liu et al., 2020, J. Phys.: Condens. Matter 32, 015502). In our tests it is 0.7 eV too wide in TiO₂, whose shell is empty, and in LiCoO₂, whose cobalt has no moment, it is 6.5 eV where HSE06 gives 4.2.", "At each structure's end our DFT code searched for a lower electronic state, with the net spin free. The atoms were held in that search, so it can miss a state that is lower only once they have moved. For the states that count it found none more than 0.03 eV lower.", "With r²SCAN, VASP also relaxed the states that are stable or nearly so in a larger supercell, of 130 atoms whose images lie 12.6 Å apart, and corrected them likewise. That changed their energies by −0.17 eV at 0, −0.02 eV at −1 and 0.00 eV at −2. DD-RSH-CAM wasn't run in that cell, and its energies at those charges are given the same changes. Any other charge takes the change of the nearest one that was repeated without a trapped carrier. Where its own hole is spread and not trapped, that state takes the change of the one without it.", "As the Fermi level rises through the gap, the defect's charge goes from 0 to −2. (0/−2) lies 1.28 eV above the valence-band top and 3.03 eV below the conduction-band bottom. It takes more than one electron at once (negative U), and there the charge −1 lies 0.22 eV higher. No positive state was found to be stable in the gap.", "Counting from the valence-band top, the study from r²SCAN's energies, in HSE06's gap of 3.3 eV, has (0/−2) at 0.65 eV. That puts (0/−2) 2.66 eV below HSE06's conduction-band bottom.", "At a charge of 0, it has 6 O at 2.28 to 2.43 Å, where Ti had 6 O at 1.76 to 2.35 Å, and one O atom has moved 1.0 Å away from the defect's site, and two O have formed a bond of 1.44 Å.", "The defect's own relaxation in DD-RSH-CAM gained 0.29 eV at 0, 0.20 eV at −1 and 0.15 eV at −2.", "The following capture's numbers are only for information, and aren't settled, since one of its two states isn't counted as stable. Its luminescence isn't settled, since a carrier has a wide orbital, which in so small a cell gains too much by exchange with itself, so these numbers are only for information. Of that relaxation, 0.12 eV is the correction for the cell's size, mostly for the ions' polarisation beyond it. The motion and its forces are only those within the cell. By the forces that set off that motion, the phonons' mean energy is 38 meV, and so the Huang–Rhys factor is 81. The two states' parabolas cross 0.01 eV up, which is the classical barrier to capture without light. Any error in DD-RSH-CAM's gap passes into these energies. That isn't among the levels above, since the state at a charge of −1 misses being stable by 0.22 eV where it comes nearest. In that state, with one unpaired electron and 69% of the atoms' spin on one O, it has 6 O at 2.28 to 2.37 Å, where Ti had 6 O at 1.76 to 2.35 Å."]}, "run_times": ["HSE06 single point, with a search for lower states, in our DFT code, 2 runs (60 atoms): 219 to 492 s each on 8 vCPUs (AMD EPYC).", "HSE06 relaxation, with a search for lower states, in our DFT code, 4 runs (60 atoms): 163 to 716 s each on 8 vCPUs (AMD EPYC, Intel Xeon).", "HSE06 band edges of the host in our DFT code (5 atoms): 8 s on 16 vCPUs (AMD EPYC).", "HSE06 relaxation of the host's own cell in our DFT code (5 atoms): 14 s on 8 vCPUs (AMD EPYC).", "HSE06 band edges of the host in our DFT code (5 atoms): 40 s on 8 vCPUs (Intel Xeon).", "DD-RSH-CAM single point, with a search for lower states, in our DFT code, 2 runs (60 atoms): 339 to 1,330 s each on 8 vCPUs (AMD EPYC, Intel Xeon).", "DD-RSH-CAM relaxation, with a search for lower states, in our DFT code, 4 runs (60 atoms): 299 to 1,660 s each on 8 vCPUs (AMD EPYC, Intel Xeon).", "DD-RSH-CAM band edges of the host in our DFT code (5 atoms): 9 s on 16 vCPUs (AMD EPYC).", "DD-RSH-CAM relaxation of the host's own cell in our DFT code (5 atoms): 21 s on 8 vCPUs (AMD EPYC).", "DD-RSH-CAM band edges of the host in our DFT code (5 atoms): 21 s on 8 vCPUs (AMD EPYC).", "HSE06 single point of a reference in our DFT code, 2 runs (1 to 2 atoms): 17 to 37 s each on 8 vCPUs (AMD EPYC).", "r²SCAN single point, with a search for lower states, in our DFT code, 3 runs (60 atoms): 29 to 70 s each on 8 vCPUs (AMD EPYC, Intel Xeon).", "r²SCAN single point of a reference in our DFT code, 2 runs (1 to 2 atoms): 3 to 6 s each on 8 vCPUs (AMD EPYC)."]}